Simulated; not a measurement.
{"formula": "Ga27As26N", "space_group": "P1", "property": "spin–orbit splittings at the band edges", "method": {"name": "r²SCAN with spin–orbit coupling", "program": "dft", "known_error": "In our tests on 11 semiconductors with no atom heavier than tellurium, r²SCAN's split-off energies were typically 5% under the measured ones (in Carrier and Wei, arXiv:cond-mat/0403409), while its gaps are usually too narrow, and its spin splittings have had only one test against measurement (Sakano et al., arXiv:1205.3005)."}, "notes": ["The bands, and so the gap, were made self-consistent with spin–orbit coupling, with no atom moved.", "But for a few atoms, the crystal's cell is nearly 27 copies of a smaller one. The smaller cell's bands and phonon branches are folded into this one's zone, so a gap may be direct, or a state or mode lie at Γ, only by that folding."], "structure": {"cell": {"a": 6.882, "b": 13.181, "c": 14.335, "alpha": 67.9, "beta": 85.42, "gamma": 85.01}, "sites": [["Ga", "1a", 0, 0, 0], ["Ga", "1a", 0.0177, 0.1609, 0.4059], ["Ga", "1a", 0.0405, 0.0774, 0.6989], ["Ga", "1a", 0.1148, 0.2237, 0.1156], ["Ga", "1a", 0.1475, 0.2975, 0.8168], ["Ga", "1a", 0.1812, 0.3713, 0.5194], ["Ga", "1a", 0.2198, 0.4449, 0.2231], ["Ga", "1a", 0.2599, 0.5225, 0.9256], ["Ga", "1a", 0.2938, 0.5942, 0.6295], ["Ga", "1a", 0.3386, 0.6636, 0.334], ["Ga", "1a", 0.3704, 0.7435, 0.0373], ["Ga", "1a", 0.4067, 0.8224, 0.7366], ["Ga", "1a", 0.4372, 0.8952, 0.4421], ["Ga", "1a", 0.482, 0.9686, 0.1477], ["Ga", "1a", 0.5194, 0.041, 0.8449], ["Ga", "1a", 0.573, 0.1292, 0.5289], ["Ga", "1a", 0.605, 0.1901, 0.2831], ["Ga", "1a", 0.6293, 0.2587, 0.9705], ["Ga", "1a", 0.6667, 0.3339, 0.6692], ["Ga", "1a", 0.7044, 0.3786, 0.3759], ["Ga", "1a", 0.7416, 0.4822, 0.0754], ["Ga", "1a", 0.7755, 0.5571, 0.7779], ["Ga", "1a", 0.8087, 0.6281, 0.4793], ["Ga", "1a", 0.8485, 0.6998, 0.1887], ["Ga", "1a", 0.8888, 0.7797, 0.8882], ["Ga", "1a", 0.9213, 0.8525, 0.5898], ["Ga", "1a", 0.9612, 0.9253, 0.2972], ["As", "1a", 0.0252, 0.804, 0.0298], ["As", "1a", 0.0615, 0.8817, 0.7291], ["As", "1a", 0.0897, 0.9627, 0.4333], ["As", "1a", 0.1371, 0.0294, 0.1391], ["As", "1a", 0.1745, 0.1032, 0.8408], ["As", "1a", 0.2103, 0.1797, 0.5378], ["As", "1a", 0.2466, 0.2488, 0.259], ["As", "1a", 0.2868, 0.3262, 0.9562], ["As", "1a", 0.3226, 0.3991, 0.6586], ["As", "1a", 0.368, 0.4664, 0.363], ["As", "1a", 0.3983, 0.5482, 0.066], ["As", "1a", 0.4342, 0.6257, 0.7666], ["As", "1a", 0.4671, 0.6983, 0.4716], ["As", "1a", 0.5096, 0.7718, 0.1768], ["As", "1a", 0.5456, 0.8452, 0.8783], ["As", "1a", 0.5833, 0.927, 0.577], ["As", "1a", 0.6216, 0.9983, 0.2883], ["As", "1a", 0.6572, 0.0671, 0.9875], ["As", "1a", 0.6947, 0.1435, 0.6832], ["As", "1a", 0.7669, 0.2855, 0.1136], ["As", "1a", 0.8032, 0.3612, 0.8104], ["As", "1a", 0.836, 0.4308, 0.5079], ["As", "1a", 0.8742, 0.5021, 0.2193], ["As", "1a", 0.9155, 0.5848, 0.917], ["As", "1a", 0.9494, 0.6567, 0.6188], ["As", "1a", 0.9932, 0.7295, 0.3248], ["N", "1a", 0.7264, 0.2146, 0.3984]], "relaxed_in": "r²SCAN", "starting_structure": "a calculated one from the Open Quantum Materials Database"}, "values": {"r²SCAN_gap_without_the_coupling_eV": 0.67, "r²SCAN_gap_with_the_coupling_eV": 0.57, "valence_top_at": "Γ", "conduction_bottom_at": "Γ", "valence_split_off_energy_eV": 0.31, "valence_spin_splitting_meV": 0, "valence_spin_splitting_coefficient_α_eV_Å": "under 0.05", "conduction_spin_splitting_meV": 0, "conduction_spin_splitting_coefficient_α_eV_Å": "under 0.05"}, "ground_state": {"method": "r²SCAN", "program": "dft", "energy_above_hull_meV_per_atom": 28, "magnetic_order": "none"}, "notes_on_the_results": {"notes": ["Without the coupling, the valence edge at Γ has three levels within 38 meV. With it, the second pair of levels there lies 22 meV lower than the first, and the third 318 meV lower. That fits one threefold level which the crystal field has split, with a split-off energy of 305 meV, though the levels' orbitals weren't examined.", "Without the coupling, the conduction edge isn't a threefold level that lies clear of the other bands, so it gets no split-off energy.", "Spins at the valence edge: the band's two branches lie within 1 meV of each other. Near Γ they have no splitting that is linear in k, or one with a coefficient under 0.05 eV Å. The fit gives about 0.046, which is too small to be resolved here.", "Spins at the conduction edge: the band's two branches lie within 1 meV of each other. Near Γ they have no splitting that is linear in k, or one with a coefficient under 0.05 eV Å. The fit gives about 0.031, which is too small to be resolved here.", "The remaining notes are on the crystal's structure and ground state.", "At its size, the gap in r²SCAN is typically 20 to 40% too narrow, by our tests, and can be under half the real one."]}, "run_times": {"this_property": ["r²SCAN+SOC single point with band energies (54 atoms, 16 k-points, with a search for the band edges over many further k-points): 40 min on 16 vCPUs (Intel Xeon)."]}}